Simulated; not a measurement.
{"formula": "Cs5Rb3Cl8", "space_group": "R-3m", "property": "band gap", "method": {"name": "HSE06, without phonons or spin–orbit coupling, but for the values that name the coupling", "program": "dft"}, "values": {"band_gap_eV": 6.2, "gap_type": "direct", "valence_top_at": "Γ", "conduction_bottom_at": "Γ", "least_direct_gap_eV": 6.2, "band_gap_with_spin_orbit_eV": 6.14}, "structure": {"cell": {"a": 9.579, "c": 23.584}, "sites": [["Cs", "3a", 0, 0, 0], ["Cs", "3b", 0, 0, 0.5], ["Cs", "9d", 0.5, 0, 0.5], ["Rb", "9e", 0.5, 0, 0], ["Cl", "6c", 0, 0, 0.2553], ["Cl", "18h", 0.1629, 0.8371, 0.5871]], "relaxed_in": "r²SCAN+rVV10", "starting_structure": "a calculated one from the Alexandria database"}, "ground_state": {"method": "r²SCAN+rVV10", "program": "dft", "energy_above_hull_meV_per_atom": 31, "band_gap_eV": 5.37, "magnetic_order": "none"}, "notes_on_the_results": {"notes": ["The gap with spin–orbit coupling is HSE06's, less the 0.06 eV that the coupling takes from the gap in r²SCAN on this structure."], "on_the_method": {"known_error": "In our tests on 19 halides to which it gave over 6 eV, HSE06 was 2 eV narrower than the measured gap on average."}}, "run_times": {"this_property": ["HSE06 single point (16 atoms, 2×2×2 k-mesh): 10 s on 16 vCPUs (AMD EPYC).", "r²SCAN single point, 2 runs (16 atoms): 7 s (16 k-points) and 30 s (4×4×4 k-mesh) on 4 vCPUs.", "r²SCAN single point with band energies (16 atoms, 16 k-points, bands at 26 k-points): 5 s on 16 vCPUs (AMD EPYC).", "r²SCAN single point with band energies, 3 runs (16 atoms, 16 k-points): from 7 s (bands at 4 k-points) to 12 s (bands at 15 k-points) on 4 vCPUs (AMD EPYC), summing to 27 s.", "r²SCAN+SOC single point with band energies (16 atoms, 16 k-points, with a search for the band edges over many further k-points): 16 s on 16 vCPUs (AMD EPYC).", "Together these used 13 vCPU-minutes.", "Of these, the runs added for a study of the band edges with spin–orbit coupling (methods run: r²SCAN, r²SCAN+SOC) used 9.9 vCPU-minutes.", "A calculation may also rest on runs that weren't added for it."]}}